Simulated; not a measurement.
{"formula": "RbTlAgF3", "space_group": "P2_1/m", "property": "band gap", "method": {"name": "HSE06, without phonons or spin–orbit coupling, but for the values that name the coupling", "program": "dft", "known_error": "In our tests on 80 compounds of Cu or Ag, HSE06 missed the measured gap by 0.35 eV on average, and was usually too narrow."}, "notes": ["HSE06's band edges were sought on its k-mesh, at points where the ground state's bands lie at or near their edges, and where its own levels pointed to a narrower gap. So a place that symmetry doesn't fix is usually taken from those bands, and is only rough.", "The change that spin–orbit coupling makes to the gap is from HSE06 made self-consistent with it.", "In our tests on five halides of Tl or Pb, HSE06's gap with the coupling was 0.4 to 1.0 eV narrower than the measured one.", "Coordinates of k are in the reciprocal axes of the conventional cell."], "values": {"band_gap_eV": 2.27, "gap_type": "indirect", "valence_top_at": "near k = (0.11, 0.46, 0)", "conduction_bottom_at": "Γ", "least_direct_gap_eV": 3.02, "least_direct_gap_at": "Γ", "band_gap_with_spin_orbit_eV": 2.25, "least_direct_gap_with_spin_orbit_eV": 3.0}, "structure": {"cell": {"a": 7.879, "b": 3.558, "c": 8.118, "beta": 106.61}, "sites": [["Rb", "2e", 0.0458, 0.25, 0.2657], ["Tl", "2e", 0.5846, 0.25, 0.3163], ["Ag", "2e", 0.6248, 0.25, 0.9714], ["F", "2e", 0.1823, 0.25, 0.9907], ["F", "2e", 0.1928, 0.25, 0.613], ["F", "2e", 0.642, 0.25, 0.6081]], "relaxed_in": "r²SCAN", "starting_structure": "a calculated one from the Alexandria database"}, "ground_state": {"method": "r²SCAN", "program": "dft", "energy_above_hull_meV_per_atom": 48, "band_gap_eV": 1.69, "band_gap_with_spin_orbit_eV": 1.66, "magnetic_order": "none"}, "run_times": {"this_property": ["HSE06 single point with band energies, 2 runs (12 atoms): 25 s (48 k-points, bands at 7 k-points) and 36 s (30 k-points, bands at 1 k-point) on 16 vCPUs (Intel Xeon).", "HSE06+SOC single point with band energies (12 atoms, 30 k-points, bands at 1 k-point): 1.7 min on 16 vCPUs (Intel Xeon).", "Together these used 44 vCPU-minutes."]}}